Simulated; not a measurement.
{"formula": "Ag3VO4", "space_group": "C2/c", "property": "vacancy", "of": {"defect": "O vacancy", "site": ["O", "8f", 0.1207, 0.2653, 0.7127], "charge": 0}, "method": {"name": "r²SCAN supercell, relaxed in a fixed cell", "program": "dft", "known_error": "In 25 pure metals the vacancy's energy was 0.3 eV from the measured one on average and up to 1.1 eV off, and O's in twelve oxides 0.8 eV and up to 1.9; no alloy or metallic compound was checked, and of magnetic compounds only two oxides, whose O vacancies were 0.3 and 0.9 eV too high."}, "notes": ["It is in a supercell of 64 atoms that repeats every 10.0 Å.", "In the compound the chemical potential of O is at most its element's, and wherever it is lower, the vacancy costs less by as much.", "Only the neutral defect was calculated, though in a crystal with a gap a charged one may cost less.", "An element's sites are numbered in the order in which the structure lists them.", "The remaining notes are on the crystal's structure and ground state.", "r²SCAN puts Cu's and Ag's filled d levels too high, so such a compound's gap is typically 0.8 to 1.5 eV too narrow, and can close."], "values": {"formation_energy_with_its_atom_put_in_its_element_eV": 2.84, "the_same_with_no_atom_moved_eV": 3.85, "element_as": "O₂ molecules", "change_of_net_moment_muB": 0.0}, "structure": {"cell": {"a": 10.083, "b": 4.986, "c": 10.202, "beta": 115.64}, "sites": [["Ag", "4a", 0, 0, 0], ["Ag", "8f", 0.2378, 0.4528, 0.0945], ["V", "4e", 0, 0.5358, 0.25], ["O", "8f", 0.0931, 0.3329, 0.3979], ["O", "8f", 0.1207, 0.2653, 0.7127]], "relaxed_in": "r²SCAN", "starting_structure": "a measured one from the Crystallography Open Database"}, "ground_state": {"method": "r²SCAN", "program": "dft", "energy_above_hull_meV_per_atom": 0, "magnetic_order": "none"}, "notes_on_the_results": {"notes": ["Of the sites that DFT relaxed, the cheapest is O2.", "Relaxing moves the nearest atom, V, by 0.06 Å inwards. The distances that shorten by 0.4 Å or more, to under 3.6 Å, are 1 Ag–V from 3.42 to 2.78 Å, 1 Ag–Ag from 3.48 to 2.72 Å, 1 Ag–Ag from 3.96 to 2.72 Å, 1 Ag–Ag from 3.83 to 2.95 Å, 1 Ag–Ag from 3.83 to 3.36 Å, 1 Ag–O from 4.00 to 3.43 Å and 1 more, which may include new bonds. One further Ag atom moves by 1.0 Å.", "The crystal's gap in r²SCAN is 1.16 eV, and the vacancy leaves no level deep in it, and no free electrons or holes. Its filled levels lie in the valence band or near it, so any electrons that it frees lie that low, which doesn't rule out a deep donor.", "A learned potential (PET-OMat) gave DFT its first guesses, and found no other low minimum by pushing the atoms around this vacancy. From the undistorted crystal, DFT reached the same energy. Also relaxed: O1, 0.14 eV higher (its largest move is Ag's 1.05 Å and its shortest new contact is Ag–Ag at 2.74 Å)."]}, "run_times": {"this_property": ["The learned potential PET-OMat, relaxations of a supercell with a vacancy (63 atoms, 2 defect positions): 3.8 min on 16 vCPUs (AMD EPYC).", "r²SCAN relaxation in a fixed cell, 5 runs (6 k-points): from 29 s (63 atoms, 7 steps) to 47 s (63 atoms, 12 steps) on 16 vCPUs (AMD EPYC), summing to 3.0 min.", "r²SCAN single point, 13 runs: from 16 s (63 atoms, 6 k-points) to 55 s (63 atoms, 16 k-points) on 16 vCPUs (AMD EPYC), summing to 7.0 min.", "r²SCAN single point, 2 runs (16 atoms): 11 s (64 k-points) and 12 s (24 k-points) on 4 vCPUs (AMD EPYC).", "Together these used 3.7 vCPU-hours.", "Its runs, timed or not, include those on the perfect crystal, but not any shared ones behind its element's energy."]}}